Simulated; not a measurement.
{"formula": "Ba8Rh3O", "space_group": "R-3m", "property": "orbital make-up of the electronic states", "method": {"name": "r²SCAN+rVV10, with Löwdin's projections of the states", "program": "our DFT code", "known_error": "In our tests on 61 crystals, our DFT code and VASP agreed within 0.05 eV on a centre and 1 point on a share nine times in ten, but another choice of orbitals often changes a share by 10 to 60% of itself, and typically moves a centre by 0.1 eV, or by 0.3 for an early metal's d and 0.7 for a metal's p."}, "notes": ["Our DFT code projects the states on free atoms' orbitals, made orthogonal by Löwdin's method, and our own script averages over energy, so counts and shares are approximate."], "caution": "Some of these results are doubtful; see the notes after them.", "values": {"filled_shells": null, "shares_at_the_fermi_level_percent": null}, "structure": {"cell": {"a": 8.628, "c": 22.105}, "sites": [["Ba", "6c", 0, 0, 0.2463], ["Ba", "18h", 0.1573, 0.8427, 0.5695], ["Rh", "9d", 0.5, 0, 0.5], ["O", "3b", 0, 0, 0.5]], "relaxed_in": "r²SCAN+rVV10", "starting_structure": "a calculated one from the Alexandria database"}, "ground_state": {"method": "r²SCAN+rVV10", "program": "our DFT code", "energy_above_hull_meV_per_atom": 44, "magnetic_order": "ferromagnetic", "kind_of_order_is_decided_in_this_method": false}, "notes_on_the_results": {"notes": ["A run for this analysis departs from the ground state's: a moment differs by 0.25 μB. So one of the two isn't converged, or they are in different states. For that reason its figures, which follow, don't count as the crystal's values. Filled states per atom, of the shells that this analysis covers, with their centre, and in brackets their mean energies around the 10% and the 90% mark: Ba 5p, 5.9 electrons at −13.89 eV (−14.33 to −13.58); Rh 4d, 9.1 electrons at −1.77 eV (−2.24 to −1.40); O 2p, 5.3 electrons at −3.54 eV (−3.60 to −3.49). Energies are from the Fermi level, and states are counted down to −12 eV, or −17 for Ba 5p. A shell may have gaps between its marks, and a little weight in a distant band can pull either one far out.", "A run for this analysis departs from the ground state's: a moment differs by 0.25 μB. So one of the two isn't converged, or they are in different states. For that reason its figures, which follow, don't count as the crystal's values. States at the Fermi level, per eV and per atom of each element: Ba 5d 0.546, Rh 4d 0.101 and O 2p 0.131. So the states there are 63% Ba 5d, 4% Rh 4d, 2% O 2p and 30% in other orbitals. The d shell of Ba is wide enough to take in part of its neighbours' states, so its share can be too high. All the states, of both spins, per eV and atom: 0.574 at the Fermi level. Below it they average 0.560 over 0.3 eV and 0.773 over 1.5 eV, and above it 0.620 and 0.824. Within 1.5 eV of the Fermi level, and averaged over about 0.1 eV, that density is highest (2.66) at the lower end of that range. It is lowest (0.28) at −0.65 eV.", "The remaining notes are on the crystal's structure and ground state.", "The magnetic order is undecided, since a rougher run with opposed spins, which are slight within the atomic spheres, ended near or below parallel spins and wasn't followed up. DFT often gives a metal weak moments that the real one lacks, so this one's may not be real."]}, "run_times": {"this_property": ["Our DFT code, r²SCAN+rVV10 single point with density of states, 6 runs (12 atoms, 10×10×10 k-mesh for the density of states, spin-polarised): from 99 s (5×5×5 k-mesh) to 4.3 min (8×8×8 k-mesh) on 16 vCPUs (AMD EPYC), summing to 16 min.", "Of these, the runs added for the analysis of the shells (methods run: r²SCAN+rVV10) used 2.2 vCPU-hours.", "Of these, the runs added for the analysis of the Fermi level (methods run: r²SCAN+rVV10) used 2.0 vCPU-hours.", "A calculation may also rest on runs that weren't added for it."]}}